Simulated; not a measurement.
{"formula": "Sc4CoNi2Zn", "space_group": "R-3m", "property": "magnetic ground state among collinear orders", "method": {"name": "r²SCAN", "program": "dft", "known_error": "On metals of V to Ni other than oxides and halides in our tests, it told rightly whether a magnet has a net moment or is an antiferromagnet in 82 of 96, made strong magnets' net moments 14% too large on average, and gave moments to 13 of 22 that have no magnetic order. Its competing phases and elements may have used any of our builds. Put on one zero, their energies agreed within 0.13 meV per atom in nine of ten, but about one magnetic run in fifty ended in another state."}, "notes": ["The moments are spins alone, and a site's is that within a sphere whose radius is about 0.4 of its atom's shortest bond.", "A label such as Sc1 counts that element's sites, in the structure's order.", "r²SCAN puts the magnetic metals Cr, Fe and Co too low in energy beside many of their compounds, so one that has been made can seem unstable, most of all where that element is among its competing phases.", "Plain r²SCAN's moments in the antiferromagnetic metals that we tested were about right where the measured ones are large, but 1 to 2 μB too high where those are about 2 μB or less. Plain r²SCAN also gives moments, small or large, to many metals that have no magnetic order."], "caution": "Some of these results are doubtful; see the notes after them.", "structure": {"cell": {"a": 4.519, "c": 22.206}, "sites": [["Sc", "6c", 0, 0, 0.121], ["Sc", "6c", 0, 0, 0.3718], ["Co", "3a", 0, 0, 0], ["Ni", "6c", 0, 0, 0.2503], ["Zn", "3b", 0, 0, 0.5]], "relaxed_in": "r²SCAN", "starting_structure": "a calculated one from the Alexandria database"}, "values": {"magnetic_order": "antiferromagnetic", "kind_of_order_is_decided_in_this_method": true, "net_moment_μB_per_formula_unit": 0.0, "site_moments_μB": {"Sc1": [0.06, -0.06], "Sc2": [0.12, -0.12], "Co": [1.35, -1.35], "Ni": [0.46, -0.46]}, "list_of_orders": [{"order": "the ground state's order (spins opposed in none of the Co–Co pairs at 4.52 Å and all at 7.85 Å)", "energy_meV_per_magnetic_atom": -23}, {"order": "parallel spins", "energy_meV_per_magnetic_atom": 0}, {"order": "spins opposed in 2/3 of the Co–Co pairs at 4.52 Å and 2/3 at 7.85 Å", "energy_meV_per_magnetic_atom": 22}, {"order": "spins opposed in 2/3 of the Co–Co pairs at 4.52 Å and 1/3 at 7.85 Å", "energy_meV_per_magnetic_atom": 30}]}, "ground_state": {"method": "r²SCAN", "program": "dft", "energy_above_hull_meV_per_atom": 25}, "notes_on_the_results": {"notes": ["By their coarse meshes of k-points, the list's energies can be several meV off.", "Spins are parallel out to 7.83 Å, and opposed in all of the Co–Co pairs at 7.85 Å and in none at 9.04 Å. The spins form alternating (001) layers, 7.4 Å apart.", "This is the lowest state found from six collinear starts. The list's distances and energies, per Co, are from rougher runs with fewer k-points, on the structure relaxed from parallel spins. With the two compared states relaxed and with the full k-points, this state lies 23 meV per Co below parallel spins. The list leaves out the state without moments, which lies at +162."]}}